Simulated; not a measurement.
{"formula": "LaY2N3", "space_group": "C2/m", "property": "Seebeck coefficient against doping and temperature", "of": {"carriers": "electrons"}, "method": {"name": "Boltzmann equation at a constant relaxation time, on r²SCAN's bands with spin–orbit coupling", "program": "The DFT code and BoltzTraP2 26.3.1", "known_error": "In our tests on 18 doped crystals with gaps under 1 eV in r²SCAN, it missed 76 measured coefficients by 24 μV/K in the median, and nine in ten by under 100."}, "notes": ["BoltzTraP2 interpolated the bands from 524 k-points that symmetry leaves distinct, and misses further points near the edges by about 2 meV.", "The undoped values hang on the gap, and the coefficient above all on the assumption that electrons and holes have the same relaxation time. At 300 K they hold only for a perfect crystal, since a real one's defects can outnumber so few carriers. At 300 K the coefficient can be tens of μV/K off, since the sums count no state over 18 kT from the Fermi level.", "Each mass is that of one parabolic band with as many electrons and the same conductivity or Seebeck coefficient. Those are of the electrons alone, and count the undoped crystal's own among them.", "The values without an axis are for grains of all orientations side by side. In so low a symmetry the axes are the conductivity's principal ones, which are found anew at each doping and temperature.", "While one sign of carrier conducts, the coefficient depends on how the relaxation time changes with energy, and not on its length. The second set of values has scattering in proportion to the density of states, which in doped crystals missed measurements by more, nearly always falling short, and sometimes had the wrong sign.", "The highest power factor is sought among the dopings of 10¹⁷ to 10²¹ per cm³ that give the coefficient the carriers' own sign, and leave the Fermi level within 0.5 eV of the gap.", "Doping only moves the Fermi level in the static crystal's bands, which is crude at 10²¹ per cm³. Phonon drag and polarons are left out, and whether the crystal can be so doped or so heated isn't calculated."], "caution": "Some of these results are doubtful; see the notes after them.", "values": {"net_doping_per_cm3": [1e+18, 1e+19, 1e+20, 1e+21], "seebeck_coefficient_microvolt_per_K": {"300 K": [-439, -248, -92, -23], "600 K": [-487, -339, -159, -46], "900 K": [-214, -327, -206, -67]}, "seebeck_coefficient_with_scattering_by_density_of_states_microvolt_per_K": {"300 K": [-361, -183, -56, -11], "600 K": [-459, -278, -110, -21], "900 K": [-361, -314, -152, -32]}, "seebeck_coefficient_by_axis_microvolt_per_K": {"best conducting": {"300 K": [-431, -242, -90, -25], "600 K": [-488, -335, -157, -49], "900 K": [-230, -330, -206, -72]}, "second": {"300 K": [-431, -242, -90, -24], "600 K": [-490, -335, -156, -47], "900 K": [-166, -332, -202, -67]}, "third": {"300 K": [-460, -263, -95, -19], "600 K": [-483, -348, -164, -41], "900 K": [-247, -318, -211, -62]}}, "conductivity_over_relaxation_time_1e18_per_ohm_m_s": {"300 K": [0.11, 1.1, 10, 76], "600 K": [0.12, 1.0, 9.8, 75], "900 K": [0.63, 1.2, 9.3, 73]}, "conductivity_over_relaxation_time_by_axis_1e18_per_ohm_m_s": {"best conducting": {"300 K": [0.13, 1.2, 11, 79], "600 K": [0.12, 1.1, 10, 78], "900 K": [0.65, 1.2, 9.6, 77]}, "second": {"300 K": [0.12, 1.2, 11, 78], "600 K": [0.12, 1.1, 9.9, 77], "900 K": [0.64, 1.2, 9.2, 74]}, "third": {"300 K": [0.092, 0.95, 9.7, 70], "600 K": [0.11, 0.94, 9.3, 69], "900 K": [0.62, 1.1, 8.9, 67]}}, "undoped_seebeck_coefficient_microvolt_per_K": {"300 K": -469, "600 K": -240, "900 K": -181}, "undoped_seebeck_coefficient_with_scattering_by_density_of_states_microvolt_per_K": {"300 K": -918, "600 K": -513, "900 K": -364}, "undoped_seebeck_coefficient_by_axis_microvolt_per_K": {"best conducting": {"300 K": -571, "600 K": -271, "900 K": -196}, "second": {"300 K": -568, "600 K": -156, "900 K": -130}, "third": {"300 K": -243, "600 K": -290, "900 K": -219}}, "undoped_conductivity_over_relaxation_time_1e18_per_ohm_m_s": {"300 K": 3.8e-05, "600 K": 0.044, "900 K": 0.6}, "undoped_conductivity_over_relaxation_time_by_axis_1e18_per_ohm_m_s": {"best conducting": {"300 K": 4e-05, "600 K": 0.045, "900 K": 0.61}, "second": {"300 K": 3.9e-05, "600 K": 0.043, "900 K": 0.61}, "third": {"300 K": 3.5e-05, "600 K": 0.043, "900 K": 0.58}}, "undoped_carriers_of_each_sign_per_cm3": {"300 K": 240000000000000.0, "600 K": 3e+17, "900 K": 4.7e+18}, "fermi_level_above_the_conduction_band_bottom_eV": {"300 K": [-0.06, 0.01, 0.11, 0.44], "600 K": [-0.18, -0.06, 0.09, 0.44], "900 K": [-0.2, -0.14, 0.05, 0.43]}, "conductivity_mass_in_electron_masses": {"300 K": [0.25, 0.25, 0.27, 0.37], "600 K": [0.27, 0.27, 0.29, 0.38], "900 K": [0.29, 0.29, 0.31, 0.39]}, "seebeck_mass_in_electron_masses": {"300 K": [0.65, 0.67, 0.7, 0.76], "600 K": [0.69, 0.7, 0.72, 0.77], "900 K": [0.72, 0.72, 0.73, 0.77]}, "highest_power_factor_over_relaxation_time_1e10_W_per_m_K2_s": {"300 K": 9.2, "600 K": 25, "900 K": 44}, "doping_at_that_power_factor_per_cm3": {"300 K": 5e+19, "600 K": 1e+20, "900 K": 3e+20}, "seebeck_coefficient_at_that_power_factor_microvolt_per_K": {"300 K": -136, "600 K": -136, "900 K": -139}, "gap_of_these_bands_eV": 0.59}, "structure": {"cell": {"a": 6.165, "b": 10.684, "c": 6.171, "beta": 109.42}, "sites": [["La", "4g", 0, 0.3328, 0], ["Y", "2a", 0, 0, 0], ["Y", "2d", 0, 0.5, 0.5], ["Y", "4h", 0, 0.1636, 0.5], ["N", "4i", 0.2358, 0, 0.7407], ["N", "8j", 0.2478, 0.161, 0.2603]], "relaxed_in": "r²SCAN", "starting_structure": "a calculated one from the Alexandria database"}, "ground_state": {"method": "r²SCAN", "program": "dft", "energy_above_hull_meV_per_atom": 50, "magnetic_order": "none"}, "notes_on_the_results": {"notes": ["The undoped crystal's own electrons and holes change the coefficient by 10 μV/K or more up to 10¹⁸ per cm³ at 600 K and up to 10¹⁹ at 900 K, and the second set's often at heavier doping and lower temperature too. Those values hang on the gap, and on giving electrons and holes the same relaxation time. r²SCAN usually makes a gap too narrow. HSE06 gives these bands a gap of 1.04 eV.", "The bands have a gap of 0.59 eV, against a gap of 0.61 eV without spin–orbit coupling. r²SCAN puts empty f bands too low and filled ones too high, so these results would be unreliable if the narrow f bands of La lay near a band edge, which this calculation doesn't tell.", "Within 0.3 eV of their bottom, the conduction bands have minima at the zone-boundary point k = (0, 1, 0) (one valley) and at the zone-boundary point k = (0.5, 0.5, −0.5) (2 valleys, 0.02 eV higher). Here k is in the reciprocal axes of the conventional cell. Valleys with a barrier of under 15 meV between them count as one.", "The remaining notes are on the crystal's structure and ground state.", "At its size, the gap in r²SCAN is typically 20 to 40% too narrow, by our tests, and can be under half the real one."]}, "run_times": {"this_property": ["r²SCAN+SOC single point with band energies, 3 runs (12 atoms, 96 k-points): from 25 s (bands at 232 k-points) to 71 s (bands at 256 k-points) on 16 vCPUs, summing to 2.1 min.", "BoltzTraP2, band interpolation and Boltzmann transport (12 atoms, 12 bands, 524 irreducible k-points): 7 s on 4 vCPUs (AMD EPYC).", "BoltzTraP2, band interpolation and search for valleys (12 atoms, 12 bands, 524 irreducible k-points): 4 s on 4 vCPUs (AMD EPYC).", "Together these used 34 vCPU-minutes."]}}